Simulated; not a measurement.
{"formula": "ScHfFe2Al4", "space_group": "Pm", "property": "electric field gradients and quadrupole couplings", "method": {"name": "r²SCAN", "program": "dft", "known_error": "In our tests on 74 crystals, none a known magnet or with a U, 83 quadrupole couplings lay typically 10% from the measured ones, but small ones can be far off, and in four salts with nearly degenerate d orbitals Fe's Mössbauer splittings were mostly 1.6 to 3 times too large."}, "notes": ["The gradients are for atoms at rest. Vzz is the tensor's principal value of largest size. A coupling is the size of eQVzz/h, for the isotope's tabulated quadrupole moment Q (Stone, IAEA, INDC(NDS)-0833, 2021). A site's number counts its element's sites in the structure's order.", "Spin–orbit coupling is left out, which can move the gradients at and beside Hf. In our tests it moved some heavy elements' by next to nothing, and Bi's in Bi₂Se₃ by over half.", "The gradients are those of the magnetic state, whose order, uneven filling of the orbitals or slight distortion can give a site a gradient or an asymmetry that the structure's symmetry forbids. Where it makes a site's atoms differ, the largest is given. An NQR line leaves out the hyperfine field of that order, which would split it.", "The remaining notes are on the crystal's structure and ground state.", "r²SCAN puts the magnetic metals Cr, Fe and Co too low in energy beside many of their compounds, so one that has been made can seem unstable, most of all where that element is among its competing phases.", "r²SCAN can give a metal moments that are too large, or that the real one lacks, and can choose the wrong order."], "caution": "Some of these results are doubtful; see the notes after them.", "values": {"sites": {"Sc": {"Vzz_1e21_V_per_m2": -2.4, "asymmetry": 0.08, "isotope": "45Sc", "quadrupole_coupling_size_MHz": 12.8, "highest_NQR_line_MHz": 2.73}, "Hf": {"Vzz_1e21_V_per_m2": -17.9, "asymmetry": 0.02, "isotope": "177Hf", "quadrupole_coupling_size_MHz": 1460, "highest_NQR_line_MHz": 313}, "Fe1": {"Vzz_1e21_V_per_m2": 3.31, "asymmetry": 0.31}, "Fe2": {"Vzz_1e21_V_per_m2": 3.72, "asymmetry": 0.45}, "Al1": {"Vzz_1e21_V_per_m2": 1.53, "asymmetry": 0.14, "Vzz_axis": "at 56° to its shortest bond (to Fe)", "isotope": "27Al", "quadrupole_coupling_size_MHz": 5.43, "highest_NQR_line_MHz": 1.62}, "Al2": {"Vzz_1e21_V_per_m2": 1.85, "asymmetry": 0.12, "Vzz_axis": "at 51° to its shortest bond (to Fe)", "isotope": "27Al", "quadrupole_coupling_size_MHz": 6.57, "highest_NQR_line_MHz": 1.97}}}, "structure": {"cell": {"a": 4.147, "b": 6.453, "c": 5.161, "beta": 111.1}, "sites": [["Sc", "1a", 0, 0, 0], ["Hf", "1b", 0.1317, 0.5, 0.296], ["Fe", "1a", 0.2415, 0, 0.5577], ["Fe", "1b", 0.8997, 0.5, 0.7369], ["Al", "2c", 0.4503, 0.3014, 0.871], ["Al", "2c", 0.6869, 0.1999, 0.4272]], "relaxed_in": "r²SCAN", "starting_structure": "a calculated one from the Open Quantum Materials Database"}, "ground_state": {"method": "r²SCAN", "program": "dft", "energy_above_hull_meV_per_atom": 101, "magnetic_order": "antiferromagnetic"}, "notes_on_the_results": {"notes": ["By Löwdin's projections, Al1's p orbital along the axis of Vzz holds 0.78 electrons, and the two across it 0.87 each on average; Al2's p orbital along the axis of Vzz holds 0.78 electrons, and the two across it 0.87 each on average. These counts move charge from anions to cations, so they compare only between sites with like neighbours, and to about 0.03 electron. In our tests an imbalance of under 0.2 electron followed the gradient poorly.", "At Sc, Hf, Fe1 and Fe2, a coarser mesh of k-points may change the gradient by up to a quarter, or by 0.04 × 10²¹ V/m² where it is small.", "The remaining notes are on the crystal's structure and ground state.", "The crystal's relaxation began in space group Amm2 with 8 atoms in the primitive cell, and didn't keep that symmetry.", "Against the structure on which the magnetic orders were first compared, the lowest one's relaxation strains the crystal by up to 3.8% and shifts atoms by up to 0.15 Å."]}, "run_times": {"this_property": ["r²SCAN single point with electric field gradients, 2 runs (16 atoms, spin-polarised): 47 s (350 k-points) and 1.8 min (728 k-points) on 16 vCPUs (AMD EPYC).", "r²SCAN single point (16 atoms, 350 k-points, spin-polarised): 63 s on 16 vCPUs (AMD EPYC).", "Together these used 58 vCPU-minutes."]}}